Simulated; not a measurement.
{"formula": "CaCF", "space_group": "C2/m", "property": "band gap under pressure", "method": {"name": "r²SCAN, from cells of slightly less and more volume with the shape and atoms relaxed, at 0 K", "program": "dft", "known_error": "In our tests of r²SCAN on nine mostly stiff crystals without moments, the gap's dE/d ln V was on average 1.0 eV from the measured one and its dE/dP 7 meV per GPa, though a soft crystal's error per GPa can be many times that."}, "notes": ["The remaining notes are on the crystal's structure and ground state.", "The gap in r²SCAN is typically 20 to 30% too narrow, by our tests."], "structure": {"cell": {"a": 6.716, "b": 3.851, "c": 6.878, "beta": 95.93}, "sites": [["Ca", "4i", 0.1462, 0, 0.2696], ["C", "4i", 0.448, 0, 0.07], ["F", "4i", 0.179, 0, 0.6126]], "relaxed_in": "r²SCAN", "starting_structure": "a calculated one from the Alexandria database"}, "values": {"gap_slope_with_pressure_meV_per_GPa": -66.2, "gap_slope_with_log_volume_eV": 4.41, "least_direct_gap_slope_with_log_volume_eV": 3.18, "hydrostatic_bulk_modulus_GPa": 66.5}, "ground_state": {"method": "r²SCAN", "program": "dft", "energy_above_hull_meV_per_atom": 63, "band_gap_eV": 4.01, "magnetic_order": "none"}, "notes_on_the_results": {"notes": ["With 2% less and more volume (steps of 0.02 in ln V), and the shape and atoms relaxed, the pressure changes by +1.39 and −1.27 GPa, which is a bulk modulus of 66.5 GPa. Each 1% of volume changes a by 0.28%, b by 0.37% and c by 0.33%, and the angles too.", "The r²SCAN gap changes by −89 meV when squeezed and by +87 meV when stretched, so dE/d ln V is 4.41 eV and dE/dP is −66.2 meV per GPa.", "The least direct gap changes by −63 meV when squeezed and by +64 meV when stretched, so its dE/d ln V is 3.18 eV and its dE/dP is −47.9 meV per GPa."]}, "run_times": {"this_property": ["r²SCAN relaxation in a fixed cell, 7 runs (6 atoms, 500 k-points): from 7 s (1 step) to 11 s (5 steps) on 16 vCPUs, summing to 64 s.", "r²SCAN single point with band energies, 3 runs (6 atoms, 108 k-points): from 7 s (bands at 92 k-points) to 10 s (bands at 107 k-points) on 4 vCPUs (AMD EPYC), summing to 26 s.", "Together these used 19 vCPU-minutes."]}}